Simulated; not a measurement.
{"formula": "Sr2CuO2Br", "space_group": "R-3m", "property": "elastic stiffness", "method": {"name": "r²SCAN, from the stresses under strains of about 1% with the atoms relaxed, at 0 K", "program": "dft", "known_error": "In our tests of r²SCAN on semiconductors and insulators without moments, the bulk modulus was typically 6% from the measured one (167 crystals), and the shear modulus 4%, mostly too high (57)."}, "notes": ["The constants are the independent ones, in Voigt's notation, with x along a and y in the plane of a and b.", "The first three moduli are a polycrystal's, as Hill's means of Reuss's and Voigt's bounds, and they give the sound speeds and the Debye temperature. The hydrostatic bulk modulus is a single crystal's, in the limit of zero pressure. The minimum conductivity is Cahill's estimate of what vibrations alone would carry in the same solid fully disordered, at high temperature, and isn't the crystal's.", "An elastically stable crystal can still have unstable vibrations.", "The remaining notes are on the crystal's structure and ground state.", "r²SCAN puts Cu's and Ag's filled d levels too high, so such a compound's gap is typically 0.8 to 1.5 eV too narrow, and can close."], "structure": {"cell": {"a": 4.043, "c": 28.322}, "sites": [["Sr", "6c", 0, 0, 0.2475], ["Cu", "3a", 0, 0, 0], ["O", "6c", 0, 0, 0.0633], ["Br", "3b", 0, 0, 0.5]], "relaxed_in": "r²SCAN", "starting_structure": "a measured one from the Crystallography Open Database"}, "values": {"bulk_modulus_GPa": 53.1, "shear_modulus_GPa": 20.3, "young_modulus_GPa": 54.0, "poisson_ratio": 0.33, "elastically_stable": true, "elastic_constants_GPa": {"C11": 86.3, "C12": 42.7, "C13": 33.5, "C33": 86.2, "C44": 17.3, "C14": 5.1}, "density_g_per_cm3": 4.36, "hydrostatic_bulk_modulus_GPa": 53.0, "bulk_modulus_bounds_GPa": [53.0, 53.1], "shear_modulus_bounds_GPa": [19.4, 21.2], "universal_anisotropy_index": 0.48, "bulk_over_shear_modulus": 2.61, "young_moduli_along_x_y_z_GPa": [58.2, 58.2, 68.8], "linear_compressibilities_along_x_y_z_per_TPa": [5.94, 5.94, 6.99], "longitudinal_sound_speed_km_per_s": 4.29, "transverse_sound_speed_km_per_s": 2.16, "mean_sound_speed_km_per_s": 2.42, "debye_temperature_K": 256, "minimum_lattice_thermal_conductivity_W_per_m_K": 0.6}, "ground_state": {"method": "r²SCAN", "program": "dft", "energy_above_hull_meV_per_atom": 0, "magnetic_order": "none"}, "run_times": {"this_property": ["r²SCAN relaxation in a fixed cell for the elastic constants, 5 runs (6 atoms, 144 k-points): from 8 s (1 step) to 19 s (4 steps) on 4 vCPUs (AMD EPYC), summing to 78 s."]}}